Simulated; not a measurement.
{"material": "amorphous Zr₄₁Si₃₃Hf₂₆ oxide", "nominal_atomic_percent": {"Hf": 8.67, "O": 66.67, "Si": 11.0, "Zr": 13.67}, "how_its_cells_were_made": "The learned potential PET-MAD-S 1.6 cooled 6 melts of about 100 atoms (starting temperature 4100 to 4400 K) at 90 to 97 K/ps, with its pressure corrected to DFT's, to 45% of their starting temperature, and then to 300 K in a few ps. VASP, in r²SCAN+rVV10 without spin, then relaxed each glass's atoms and volume at 0 K. Springs kept the hot anions from pairing. So fast a quench leaves more disorder than a real glass has, and the composition may really crystallise or unmix.", "cell": "Number 2 of 6. One cell's values scatter about the glass's.", "atoms_in_the_cell": {"Hf": 9, "O": 68, "Si": 11, "Zr": 14}, "structure": {"method": "A learned potential's quench, last relaxed in r²SCAN+rVV10 by our DFT code.", "cubic_cell_side_angstrom": 10.946, "positions_angstrom": {"Hf": [[1.74, 2.49, 3.54], [7.52, 10.81, 10.51], [1.84, 9.56, 8.4], [0.77, 6.27, 8.24], [6.44, 5.2, 1.48], [2.26, 0.1, 0.43], [7.44, 1.69, 2.19], [4.32, 7.6, 10.14], [3.45, 7.3, 6.58]], "O": [[5.64, 9.31, 9.71], [8.24, 6.42, 1.47], [1.74, 7.59, 2.77], [3.83, 3.12, 9.2], [8.39, 4.09, 8.35], [9.12, 0.73, 0.56], [0.17, 9.06, 4.38], [2.03, 4.54, 4.38], [5.72, 9.9, 7.1], [0.23, 7.5, 10.0], [2.93, 9.19, 6.62], [5.45, 4.77, 5.22], [9.78, 6.78, 7.58], [10.32, 5.75, 5.25], [5.55, 7.35, 5.65], [4.89, 3.47, 1.02], [1.48, 0.27, 7.06], [2.43, 7.48, 8.54], [2.69, 9.16, 10.35], [9.59, 10.93, 6.34], [1.26, 1.94, 0.11], [5.43, 8.87, 3.03], [6.68, 6.45, 3.41], [0.1, 4.47, 7.77], [10.76, 9.17, 8.04], [0.02, 5.67, 1.24], [5.93, 1.17, 3.29], [5.62, 7.3, 0.86], [0.13, 2.98, 2.28], [8.97, 8.04, 5.38], [8.59, 9.18, 3.05], [7.32, 6.69, 8.79], [6.86, 4.66, 10.51], [0.96, 10.85, 9.75], [2.48, 0.89, 2.35], [4.51, 5.41, 2.47], [0.81, 9.85, 1.41], [2.41, 3.86, 1.74], [3.03, 6.95, 0.7], [7.13, 3.62, 2.29], [4.83, 7.5, 8.1], [4.24, 0.69, 0.44], [9.25, 5.85, 10.03], [6.94, 1.81, 0.2], [3.23, 9.41, 1.89], [1.86, 4.88, 9.67], [3.68, 10.87, 8.45], [10.26, 2.06, 7.98], [6.13, 0.74, 9.1], [8.2, 8.84, 10.91], [3.33, 4.98, 7.35], [2.26, 2.14, 5.55], [3.26, 7.02, 4.55], [10.23, 3.35, 10.11], [10.79, 3.02, 4.81], [3.88, 2.99, 3.57], [9.35, 4.64, 3.1], [6.64, 10.42, 1.39], [7.65, 6.05, 6.03], [4.37, 5.64, 9.77], [4.62, 2.0, 6.41], [3.48, 10.57, 4.35], [8.92, 1.94, 3.45], [9.08, 10.93, 9.04], [1.45, 6.75, 6.39], [10.16, 7.14, 3.11], [0.72, 0.69, 4.16], [8.25, 8.97, 7.88]], "Si": [[5.24, 10.42, 8.56], [6.35, 6.08, 4.95], [9.45, 10.07, 7.67], [9.94, 3.58, 8.47], [9.92, 3.17, 3.44], [9.68, 8.48, 3.98], [9.62, 5.92, 2.15], [3.94, 3.92, 2.24], [9.24, 6.56, 6.06], [3.39, 4.66, 8.99], [7.87, 5.25, 9.41]], "Zr": [[3.86, 3.62, 5.67], [3.39, 0.41, 6.24], [6.54, 7.99, 7.29], [3.92, 7.46, 2.62], [1.64, 10.02, 3.35], [7.13, 8.44, 1.88], [10.44, 1.23, 10.1], [9.18, 7.77, 9.47], [5.13, 2.17, 10.4], [0.11, 1.34, 6.04], [0.91, 3.95, 0.41], [4.72, 10.78, 2.57], [1.18, 6.29, 4.42], [1.34, 7.95, 0.74]]}}, "density": {"method": "The volume that VASP's r²SCAN+rVV10 gave after the learned potential's quench.", "known_error": "It was 4% from the measured density (root mean square) in 45 oxide glasses and dense films.", "g_per_cm3": 5.42}, "thermal_conductivity": {"method": "Calculated by the harmonic theory of Allen and Feldman, in r²SCAN+rVV10 without spin, by our plane-wave PAW DFT code. That relaxed the cell's atoms again at its volume, to 0.003 eV/Å, and found its force constants by perturbation theory, at 500 eV and Γ. They were interpolated to 4×4×4 wavevectors, with the long-ranged forces of the Born charges. A mode's diffusivity sums its couplings to the others by the heat flux, and we gave that sum's delta function a Gaussian's standard deviation of 1.2 meV, which is four spacings of the lower half of the modes. The modes have Bose–Einstein statistics, and the structure is frozen at every temperature. Anharmonicity, the long free paths of sound waves, any electrons' heat and a film's interfaces are left out.", "known_error": "It usually reads low, and it failed its check on films. For about 55 bulk oxide glasses at room temperature, it gave a median 0.8 of the measured value, and 0.65 to 1.1 for eight in ten. About a quarter of those were measured as diffusivities, which we multiplied by our own heat capacities. For 19 oxide and nitride films the median was 0.8 too, but that range was 0.5 to 1.6, and it predicted the changes between one laboratory's films no better than assuming none. In–Zn and In–Ga–Zn oxides read 0.45 to 0.75, and no oxide of Hf or Zr could be checked. Other temperatures are nearly unchecked, and the cold values can be much lower still, as Si₃N₄'s was at 100 K.", "at_300_k_w_per_m_k": 0.721, "along_x_y_and_z_at_300_k_w_per_m_k": [0.727, 0.731, 0.704], "by_temperature_w_per_m_k": {"100 K": 0.341, "150 K": 0.484, "200 K": 0.589, "250 K": 0.665, "300 K": 0.721, "400 K": 0.793, "500 K": 0.835, "600 K": 0.861}}, "dielectric_response": {"method": "Perturbation theory in r²SCAN+rVV10 by our DFT code, on a shifted 2×2×2 mesh, with the ions' part from the harmonic modes at Γ. One soft mode can dominate that part in a cell.", "known_error": "These weren't themselves checked against measurements. In 356 oxide cells both constants were a median 2% above those of a method in VASP, whose static constant erred by about 25% against measured oxides. That one was 1.6 to 1.8 times too high for five of nine films with much La or Zr, and only 0.4 to 0.6 of the four highest measured constants, those of Nb₂O₅, SrTa₂O₆, LaLuO₃ and a bismuth borate.", "electronic_dielectric_constant": 3.7, "static_dielectric_constant": 13.8, "mean_born_charges_e": {"Hf": 4.8, "O": -2.2, "Si": 3.51, "Zr": 4.86}}, "run_times": ["r²SCAN+rVV10 relaxation, perturbation theory with a field and Allen–Feldman sums in our DFT code (102 atoms): 721 s on 16 vCPUs (AMD EPYC)."]}